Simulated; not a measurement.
{"formula": "RbMnP2Se7", "space_group": "P1", "property": "orbital make-up of the electronic states", "method": {"name": "r²SCAN+rVV10, with Löwdin's projections of the states", "program": "our DFT code", "known_error": "In our tests on 61 crystals, our DFT code and VASP agreed within 0.05 eV on a centre and 1 point on a share nine times in ten, but another choice of orbitals often changes a share by 10 to 60% of itself, and typically moves a centre by 0.1 eV, or by 0.3 for an early metal's d and 0.7 for a metal's p."}, "notes": ["Our DFT code projects the states on free atoms' orbitals, made orthogonal by Löwdin's method, and our own script averages over energy, so counts and shares are approximate.", "A shell's centre is the mean energy of the middle 80% of its filled states, over all its element's atoms, and its marks are the means around their 10% and 90% points. Its count includes its share of the bonds, so a formally empty shell has one too.", "Energies are from the Fermi level, and states are counted down to −12 eV, or −17 for Rb 4p, P 3p and Se 4p. A shell may have gaps between its marks, so its centre is a mean and needn't be a level. Weight in a distant band can pull a mark far out, and the centre too.", "Densities of states are of both spins, and are converged to about 5%, except beside narrow peaks and in dips. Those at the Fermi level are averaged over about 0.1 eV, so beside a steep edge they take in its tail.", "The empty d shell of Rb isn't projected on, though those of Ca, Sr and Ba are. So the other atoms' figures take in part of that weight, and can read up to about a fifth higher than they would beside one of those three.", "The rest of the states lies in shells that aren't named, such as most elements' outer s, or in no orbital, as between the atoms. Most metals' empty p shells aren't projected on, so their neighbours' counts and shares take in part of that weight.", "These states are calculated without spin–orbit coupling, which would split Rb 4p and Se 4p.", "The remaining notes are on the crystal's structure and ground state.", "r²SCAN+rVV10 can give a metal moments that are too large, or that the real one lacks, and can choose the wrong order."], "caution": "The crystal's structure or ground state is in some doubt; see the notes after the results.", "structure": {"cell": {"a": 6.409, "b": 6.849, "c": 6.876, "alpha": 96.76, "beta": 93.34, "gamma": 95.14}, "sites": [["Rb", "1a", 0, 0, 0], ["Mn", "1a", 0.6212, 0.3906, 0.6448], ["P", "1a", 0.5188, 0.5357, 0.1019], ["P", "1a", 0.6741, 0.9326, 0.5001], ["Se", "1a", 0.3219, 0.5229, 0.8231], ["Se", "1a", 0.3685, 0.3626, 0.3097], ["Se", "1a", 0.4507, 0.0523, 0.7], ["Se", "1a", 0.5049, 0.868, 0.191], ["Se", "1a", 0.8289, 0.4731, 0.0145], ["Se", "1a", 0.8557, 0.6916, 0.559], ["Se", "1a", 0.8999, 0.1935, 0.4986]], "relaxed_in": "r²SCAN+rVV10", "starting_structure": "a calculated one from the Open Quantum Materials Database"}, "values": {"filled_shells": {"Rb 4p": {"electrons_per_atom": 6.0, "centre_eV": -11.07, "lower_mark_eV": -11.1, "upper_mark_eV": -11.0}, "Mn 3d": {"electrons_per_atom": 5.3, "centre_eV": -3.36, "lower_mark_eV": -4.5, "upper_mark_eV": -1.5}, "P 3p": {"electrons_per_atom": 3.0, "centre_eV": null, "lower_mark_eV": null, "upper_mark_eV": -3.9}, "Se 4p": {"electrons_per_atom": 4.5, "centre_eV": -2.93, "lower_mark_eV": -6.5, "upper_mark_eV": -1.0}}, "states_at_the_fermi_level_per_eV_per_atom": 0.12, "mean_states_per_eV_per_atom_in_ranges_from_the_fermi_level": {"−1.5 to 0 eV": 0.5, "−0.3 to 0 eV": 0.21, "0 to 0.3 eV": 0.16, "0 to 1.5 eV": 0.14}, "shares_at_the_fermi_level_percent": {"Se 4p": 71, "Mn 3d": 23, "P 3p": 2, "the rest": 5}, "states_at_the_fermi_level_per_eV_per_atom_of_its_element": {"Mn 3d": 0.3, "P 3p": 0.012, "Se 4p": 0.13}}, "ground_state": {"method": "r²SCAN+rVV10", "program": "our DFT code", "energy_above_hull_meV_per_atom": 34, "magnetic_order": "ferromagnetic"}, "notes_on_the_results": {"notes": ["Part of P 3p lies far down, among the s bands, which pull its lower mark down to −13.7 eV, and can pull its centre too, which comes out at −7.18 eV, so neither is given as a value.", "Within 1.5 eV of the Fermi level the density of states, per eV and atom and averaged over about 0.1 eV, is highest (0.94) at −1.40 eV. Within 1.5 eV of the Fermi level it is lowest (0.005) at +0.70 eV.", "The remaining notes are on the crystal's structure and ground state.", "The crystal's relaxation began in space group C2 with 11 atoms in the primitive cell, and didn't keep that symmetry.", "The ground state's bands, in r²SCAN+rVV10, touch or overlap only slightly, and that functional can close a real gap."]}, "run_times": {"this_property": ["Our DFT code, r²SCAN+rVV10 single point with density of states (44 atoms, 108 k-points, 330-point k-mesh for the density of states, spin-polarised): 58 min on 32 vCPUs (Intel Xeon)."]}}